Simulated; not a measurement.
{"formula": "SrCN2", "space_group": "R-3m", "property": "the band gap in LAK, TASK, mTASK or HLE17, semilocal stand-ins for a hybrid", "method": {"name": "a meta-GGA made for gaps, starting from the crystal as relaxed in r²SCAN", "program": "VASP 6.6.1", "settings": {"functional": "HLE17"}, "run_in": "HLE17", "in_general": "Each meta-GGA is self-consistent on the ground state's structure and magnetic order, without spin–orbit coupling. Against measured gaps, our mean signed errors for s–p semiconductors and for insulators over 4.5 eV were: TASK +0.1 and −0.5 eV, mTASK +0.4 and +0.5, LAK −0.2 and −2.4, HLE17 −0.3 and −1.7, and r²SCAN −0.6 and −2.5. All were low for oxides with empty d shells, and TASK averaged −0.7 in oxides and fluorides. VASP gives the levels, and our own scripts find the band edges. Any check in GPAW calls Libxc through a wrapper of our own for LAK and HLE17, and makes some of its PAW files afresh.", "caveats": ["HLE17's authors scaled its exchange and correlation empirically, partly to match semiconductors' measured band gaps, and this crystal may have been among those used."]}, "values": {"band_gap_in_HLE17_in_eV": 4.77, "excess_of_the_least_direct_gap_over_the_band_gap_in_HLE17_in_eV": 0.38}, "structure": {"cell": {"a": 3.973, "c": 15.095}, "sites": [["Sr", "3a", 0, 0, 0], ["C", "3b", 0, 0, 0.5], ["N", "6c", 0, 0, 0.4185]], "relaxed_in": "r²SCAN", "starting_structure": "a measured one from the Crystallography Open Database"}, "notes_on_the_results": {"notes": ["Band gap in HLE17, by VASP, on the structure that r²SCAN gave: 4.77 eV, indirect, from the zone-boundary point k = (0, 0, 1.5) to Γ. The least direct gap is 5.15 eV, at the zone-boundary point k = (0, 0, 1.5). Here k is in the reciprocal axes of the conventional cell.", "Band gap in r²SCAN itself, by our DFT code in the ground state: 3.55 eV, indirect, from the zone-boundary point k = (0, 0, 1.5) to Γ."]}, "run_times": {"this_calculation": ["VASP, HLE17 ground state and band-edge search (4 atoms, 196 k-points): 63 s on 16 vCPUs (Intel Xeon)."]}}